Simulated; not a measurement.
{"formula": "Sr2PtTeO6", "space_group": "C2/m", "property": "band gap", "method": {"name": "HSE06, without phonons or spin–orbit coupling, but for the values that name the coupling", "program": "dft", "known_error": "We have no test on such crystals, and in our tests on nine compounds of Pd, Pt or Ir without moments, none an oxide, fluoride or chloride, HSE06 missed the measured gap by 0.3 eV on average, either way."}, "notes": ["If this gap lies between the filled and the empty d levels of Pt, excitations within that shell can absorb light far below it.", "HSE06's band edges were sought on its k-mesh, at points where the ground state's bands lie at or near their edges, and where its own levels pointed to a narrower gap. So a place that symmetry doesn't fix is usually taken from those bands, and is only rough.", "The change that spin–orbit coupling makes to the gap is from HSE06 made self-consistent with it.", "Coordinates of k are in the reciprocal axes of the conventional cell."], "structure": {"cell": {"a": 10.858, "b": 5.39, "c": 5.002, "beta": 108.31}, "sites": [["Sr", "4i", 0.2299, 0, 0.7189], ["Pt", "2a", 0, 0, 0], ["Te", "2d", 0, 0.5, 0.5], ["O", "4i", 0.3308, 0, 0.2327], ["O", "8j", 0.0743, 0.2481, 0.3112]], "relaxed_in": "r²SCAN", "starting_structure": "a calculated one from the Alexandria database"}, "values": {"band_gap_eV": 3.24, "gap_type": "indirect", "valence_top_at": "zone-boundary point k = (0.5, 0.5, −0.5)", "conduction_bottom_at": "Γ", "least_direct_gap_eV": 3.32, "least_direct_gap_at": "near k = (0, 0.5, 0.5)", "band_gap_with_spin_orbit_eV": 3.15, "least_direct_gap_with_spin_orbit_eV": 3.3}, "ground_state": {"method": "r²SCAN", "program": "dft", "energy_above_hull_meV_per_atom": 21, "band_gap_eV": 2.01, "band_gap_with_spin_orbit_eV": 2.0, "magnetic_order": "none"}, "run_times": {"this_property": ["HSE06 single point with band energies, 2 runs (10 atoms): 12 s (30 k-points, bands at 3 k-points) and 17 s (75 k-points, bands at 8 k-points) on 16 vCPUs (AMD EPYC).", "HSE06+SOC single point with band energies (10 atoms, 30 k-points, bands at 3 k-points): 63 s on 16 vCPUs (AMD EPYC).", "Together these used 25 vCPU-minutes."]}}